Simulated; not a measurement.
{"formula": "Bi2Te3", "space_group": "R-3m", "property": "relaxed structure and ground state", "method": {"name": "vdW-DF3-opt2", "program": "VASP 6.6.1", "in_general": "The crystal is relaxed with density functional theory in VASP, a plane-wave PAW code, using vdW-DF3-opt2, a nonlocal van der Waals functional, with spin. DFT starts from a learned potential's guess (PET-MAD or PET-OMat) where that lies near the starting structure, and from the starting structure too where the guess goes far. A few collinear magnetic orders are tried wherever a moment survives, and the relaxation keeps the starting symmetry unless such an order lowers it. All this is at 0 K, for perfectly ordered crystals, without zero-point energy, spin–orbit coupling or a Hubbard U. VASP gives the energies, forces and stresses, and our own optimiser moves the atoms and the cell, with the stress corrected for the finite cutoff.", "caveats": ["Spin–orbit coupling, which is left out, may narrow or close this gap. In our tests on 266 insulators with bismuth, pooled over methods from PBE and r²SCAN to hybrids and G₀W₀, it took 0.45 eV off the gap in the median, and up to 1.7."]}, "structure": {"cell": {"a": 4.417, "c": 31.01}, "sites": [["Bi", "6c", 0, 0, 0.3992], ["Te", "3a", 0, 0, 0], ["Te", "6c", 0, 0, 0.2117]], "relaxed_in": "vdW-DF3-opt2", "starting_structure": "a measured one from the Crystallography Open Database", "before_relaxation": {"space_group": "R-3m", "cell": {"a": 4.395, "c": 30.44}, "sites": [["Bi", "6c", 0, 0, 0.4005], ["Te", "3a", 0, 0, 0], ["Te", "6c", 0, 0, 0.2097]]}}, "values": {"volume_Å3_per_atom": 34.93, "density_g_per_cm3": 7.61, "formation_energy_eV_per_atom": -0.212, "band_gap_eV": 0.28, "least_direct_gap_eV": 0.28, "magnetic_order": "none"}, "measured": ["Measured at an unlisted temperature: a = 4.395 Å and c = 30.440 Å (Feutelais et al., Materials Research Bulletin, 1993; COD 9012064). The relaxed volume is 2.9% larger. In the measured cell, the relaxed fractional coordinates put every atom within 0.07 Å of its measured place."], "notes_on_the_results": {"notes": ["Relaxed Bi₂Te₃: space group R-3m, 5 atoms in the primitive cell, 34.93 Å³ per atom, 7.61 g/cm³", "Neighbours: Bi has 6 Te (3 at 3.08 and 3 at 3.27 Å) [BiTe₆ octahedron, angles 85 to 92°]. Te1 has 6 Bi at 3.27 Å. Te2 has 3 Bi at 3.08 Å.", "The strongest bonds, judged by their lengths, form layers, and the shortest contact between those is Te–Te at 3.78 Å.", "DFT ends in this structure both from the starting structure and from a learned potential's guess.", "Formation energy: −0.212 eV per atom, from rhombohedral Bi (space group R-3m) and trigonal Te (space group P3_121).", "Magnetism: no moments survive from a start with parallel spins.", "Band gap (vdW-DF3-opt2): 0.28 eV, direct, at Γ. Spin–orbit coupling, which is left out, may narrow or close this gap. In our tests on 266 insulators with bismuth, pooled over methods from PBE and r²SCAN to hybrids and G₀W₀, it took 0.45 eV off the gap in the median, and up to 1.7."]}, "run_times": {"this_calculation": ["VASP, vdW-DF3-opt2 single point, 2 runs (5 atoms, spin-polarised, light settings): 25 s (49 k-points) and 26 s (32 k-points) on 16 vCPUs (AMD EPYC).", "The learned potential PET-OMat, finite-difference Hessian to precondition DFT's relaxation, 3 runs (5 atoms): 7 to 9 s each on 4 vCPUs, summing to 25 s.", "VASP, vdW-DF3-opt2 relaxation, 3 runs (5 atoms): from 93 s (49 k-points, 4 steps) to 2.4 min (121 k-points, 5 steps) on 16 vCPUs (AMD EPYC), summing to 5.7 min.", "VASP, vdW-DF3-opt2 single point with band energies (5 atoms, 121 k-points, bands at 119 k-points): 79 s on 16 vCPUs (AMD EPYC).", "Together these used 2.1 vCPU-hours."]}}